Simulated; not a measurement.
{"material": "Hf0.75Zr0.25O2 with Ti on 6.25% of the cation sites, stress-free", "series": ["Fluorite oxides with 2 Ti on cation sites, in a cell of 32 formula units, stress-free: the host changes", "Hf0.75Zr0.25O2 with 2 X on cation sites, in a cell of 32 formula units, stress-free: the element X changes", "Hf0.75Zr0.25O2 with n Ti on cation sites, in a cell of 32 formula units, stress-free: the number n changes"], "method": "Plane-wave PAW DFT in our DFT code, with static nuclei, in a neutral periodic cell of 32 formula units, Hf23Zr7Ti2O64. Structures were searched with the learned potential PET-MAD, which also proposed the steps, and relaxed on r²SCAN+rVV10's forces at the k-point (¼, ¼, ¼). Values in r²SCAN, PBEsol and LDA are each relaxed again in that functional, on its own lattice, and HSE06's are single points on the r²SCAN+rVV10 structures. Energies, gaps and charges are taken on four k-points that include Γ, after a search for lower electronic states, which also tries spin in the main method, and in the others if the gap is narrow. A gap is between the last filled and the first empty level there, a defect's included. The smooth cutoff is centred at 570 eV, or 510 eV in HSE06. The cell's edges are free and its angles held. The polar phase's long axis is a, its polar and spacer layers alternate along b, and its polar axis is c. Space groups are those of the pure oxides. The starting state was tested for a plateau by relaxing its atoms further, towards 0.001 eV/Å, and then its cell if they moved, and any fall of over 0.5 meV per formula unit was kept. The reversed states and any minimum on a route weren't tested so. The cations are in one fixed quasi-random arrangement. Coordinations are Hoppe's effective ones, with their weighted bond lengths. The dopants' and vacancies' sites aren't searched again in the reversed state, so it can differ in energy. Uniform reversal is a climbing elastic band on which the rows of anions along c are held in step, as is the ions' net shift along a and b. The atoms are otherwise free. A barrier is its top over the starting state. That top wasn't tested for a second unstable direction, so a lower way may lie beside it. The polarisation is half the charge that a reversal moves along c, by Berry phases. Those phases, and the images' and the reversed state's energies, are at (¼, ¼, ¼). The steepest slope is the field along c at which the band's own path would run downhill throughout. Nothing is relaxed in a field, so it only estimates the intrinsic coercive field. Real films switch by nuclei and moving walls, at lower fields. The free path holds no atoms, and its barrier depends on the cell's size. It was searched with PET-MAD, on which its way between the saddles rests. The other methods have only the saddle that is highest in the main one.", "known_errors": ["The checks against measurements give mean differences, for r²SCAN+rVV10 unless another method is named. Our marks were set beforehand. A value's is in brackets, and changes between compositions or stresses have to be within 50% of their size, with 80% going the right way.", "The polarisation by the tetragonal route, against spontaneous ones inferred from Y-doped HfO2 films: 12% off on 3 values (mark 20%). This met our marks.", "That polarisation, against √3 times the remanent one of (111) HfO2 films with Ce, Y or Zr: 2.1 times as large on 5 values (mark 20%); the changes are 46% off; 2 of 2 go the right way. This missed our marks. A remanent value counts only the part of a film that is polar and switches.", "The steepest slope of a uniform reversal's energy against its polarisation, on the route where it's least, against the coercive fields along c of (111) HfO2 films with Ce, Y or Zr: 7.7 times as large on 5 values (mark 50%). This missed our marks. Films switch by nuclei and moving walls.", "Barriers have no measured values. Other dopants weren't checked, nor the effects of vacancies or strain.", "VASP's r²SCAN+rVV10 differs by 4% on 22 barriers (of 74 meV per formula unit on average).", "In undoped crystals, on 24 barriers (of 106 meV per formula unit on average), the differences from the RPA are 5% for r²SCAN+rVV10, 7% for r²SCAN, 5% for PBEsol, 9% for LDA and 12% for HSE06.", "The free path is searched twice, the second time harder, and the lower sound one is kept. ", "Our DFT code warns that the Berry phases' mesh is coarse, but 2×2×4 k-points changed 15 polarisations by 0.3% at most.", "Another quasi-random arrangement of the dopants changed 48 uniform barriers by 11% on average, and 37 meV per formula unit at most."], "starting_state": {"r²SCAN+rVV10": {"a_b_c_A": [5.231, 5.008, 5.039], "volume_per_cation_site_A3": 33.0, "by_element": {"Ti": {"coordination": 6.0, "bond_A": 2.021, "bader_charge_e": 2.36}, "Hf": {"coordination": 6.8, "bond_A": 2.13, "bader_charge_e": 2.73}, "Zr": {"coordination": 6.8, "bond_A": 2.141, "bader_charge_e": 2.69}, "O": {"coordination": 3.4, "bond_A": 2.123, "bader_charge_e": -1.35}}, "mean_anion_shifts_from_fluorite_A": {"tetragonal_along_a": 0.358, "polar_along_c": 0.284, "antipolar_along_c": 0.284}}, "gap_eV": {"r²SCAN+rVV10": 3.38, "HSE06": 4.66}}, "uniform_reversal": {"by the tetragonal structure": {"motion": "The threefold oxygens go back through their fluorite sites, and the same layers end polar.", "barrier_meV_per_formula_unit": {"r²SCAN+rVV10": 67.2, "r²SCAN": 63.8, "PBEsol": 64.4, "LDA": 65.7, "HSE06": 59.8}, "polarisation_uC_per_cm2": {"r²SCAN+rVV10": 54.0, "r²SCAN": 51.2, "PBEsol": 54.6, "LDA": 57.4}, "steepest_slope_as_a_field_there_and_back_MV_per_cm": {"r²SCAN+rVV10": [12.5, 18.2], "r²SCAN": [11.5, 17.9], "PBEsol": [12.7, 17.6], "LDA": [13.9, 17.9]}, "reversed_state's_energy_meV_per_formula_unit": {"r²SCAN+rVV10": 1.4, "r²SCAN": 1.4, "PBEsol": 1.4, "LDA": 1.5}, "r²SCAN+rVV10": {"tetragonal_minimum": "yes", "anions'_mean_travel_against_the_cations_A": 0.568, "effective_charge_of_an_anion_over_that_travel_e": -1.96, "images": {"charge_switched_uC_per_cm2": [0.0, 8.0, 15.9, 25.2, 36.6, 44.2, 53.6, 67.0, 78.5, 86.3, 93.5, 100.5, 108.0], "energy_meV_per_formula_unit": [0.0, 8.4, 27.6, 48.2, 56.6, 54.4, 51.5, 58.5, 67.3, 59.7, 37.5, 12.7, 1.4], "largest_force_left_eV_per_A": 0.03}}, "top": {"r²SCAN+rVV10": {"a_b_c_A": [5.217, 5.05, 5.05], "volume_per_cation_site_A3": 33.26, "by_element": {"Ti": {"coordination": 4.3, "bond_A": 1.906, "bader_charge_e": 2.34}, "Hf": {"coordination": 6.3, "bond_A": 2.119, "bader_charge_e": 2.73}, "Zr": {"coordination": 6.4, "bond_A": 2.135, "bader_charge_e": 2.7}, "O": {"coordination": 3.1, "bond_A": 2.107, "bader_charge_e": -1.35}}, "mean_anion_shifts_from_fluorite_A": {"tetragonal_along_a": 0.319, "polar_along_c": -0.124, "antipolar_along_c": -0.079}}, "gap_eV": {"r²SCAN+rVV10": 3.62, "HSE06": 4.9}}}, "with the layers changing roles": {"motion": "The spacer layers turn polar as the polar ones turn into spacers. Halfway is the Pbcn structure, or the tetragonal one where the antipolar shift vanishes.", "barrier_meV_per_formula_unit": {"r²SCAN+rVV10": 71.9, "r²SCAN": 44.8, "PBEsol": 72.2, "LDA": 117.2, "HSE06": 30.4}, "HSE06_along_the_band": {"about": "The r²SCAN+rVV10 top is image 8, where the start is 0. HSE06 was run on each inner image whose r²SCAN+rVV10 energy over the start is positive and exceeds 80% of HSE06's at that top, and its highest counts as its top. Its own path wasn't relaxed.", "energy_by_image_meV_per_formula_unit": {"2": 19.1, "3": 29.4, "4": 25.0, "5": 0.6, "6": -16.1, "7": 1.9, "8": 26.4, "9": 30.4, "10": 19.5}}, "another_way": "In r²SCAN+rVV10 this band keeps an antipolar shift halfway, as the Pbcn structure does. A second band to the same state, begun by the tetragonal structure, has a barrier of 66.6 meV per formula unit. So this route's other values aren't for the lowest way to that state.", "polarisation_uC_per_cm2": {"r²SCAN+rVV10": 53.8, "r²SCAN": 50.9, "PBEsol": 54.4, "LDA": 57.4}, "steepest_slope_as_a_field_there_and_back_MV_per_cm": {"r²SCAN+rVV10": [13.2, 13.7], "r²SCAN": [14.1, 13.1], "PBEsol": [13.2, 13.6], "LDA": [18.0, 18.6]}, "reversed_state's_energy_meV_per_formula_unit": {"r²SCAN+rVV10": -1.3, "r²SCAN": -1.5, "PBEsol": -1.1, "LDA": -1.1}, "antipolar_shift_near_halfway_A": {"r²SCAN+rVV10": 0.39, "r²SCAN": 0.4, "PBEsol": 0.39, "LDA": 0.38}, "r²SCAN+rVV10": {"anions'_mean_travel_against_the_cations_A": 0.567, "effective_charge_of_an_anion_over_that_travel_e": -1.96, "images": {"charge_switched_uC_per_cm2": [0.0, 10.1, 21.1, 31.2, 39.1, 48.4, 53.8, 59.3, 68.7, 76.5, 86.2, 97.4, 107.7], "energy_meV_per_formula_unit": [0.0, 12.4, 40.8, 63.8, 70.8, 61.2, 53.6, 62.1, 72.1, 64.8, 41.6, 11.6, -1.3], "largest_force_left_eV_per_A": 0.03}}, "top": {"r²SCAN+rVV10": {"a_b_c_A": [5.508, 4.983, 5.109], "volume_per_cation_site_A3": 35.06, "by_element": {"Ti": {"coordination": 5.5, "bond_A": 1.963, "bader_charge_e": 2.38}, "Hf": {"coordination": 5.8, "bond_A": 2.084, "bader_charge_e": 2.74}, "Zr": {"coordination": 5.8, "bond_A": 2.098, "bader_charge_e": 2.7}, "O": {"coordination": 2.9, "bond_A": 2.077, "bader_charge_e": -1.35}}, "mean_anion_shifts_from_fluorite_A": {"tetragonal_along_a": 0.489, "polar_along_c": -0.087, "antipolar_along_c": 0.315}}, "gap_eV": {"r²SCAN+rVV10": 3.84, "HSE06": 5.14}}}, "across the cation planes": {"motion": "The threefold oxygens go on through a plane of cations, by the Pbcm structure. That moves charge the opposite way to the other two routes.", "barrier_meV_per_formula_unit": {"r²SCAN+rVV10": 144.2, "r²SCAN": 157.4, "PBEsol": 145.9, "LDA": 141.9, "HSE06": 173.8}, "polarisation_uC_per_cm2": {"r²SCAN+rVV10": 68.4, "r²SCAN": 70.5, "PBEsol": 68.0, "LDA": 67.3}, "steepest_slope_as_a_field_there_and_back_MV_per_cm": {"r²SCAN+rVV10": [15.7, 15.7], "r²SCAN": [16.4, 16.5], "PBEsol": [16.3, 16.2], "LDA": [17.1, 17.1]}, "reversed_state's_energy_meV_per_formula_unit": {"r²SCAN+rVV10": -0.3, "r²SCAN": -0.3, "PBEsol": -0.3, "LDA": -0.3}, "r²SCAN+rVV10": {"anions'_mean_travel_against_the_cations_A": 0.692, "effective_charge_of_an_anion_over_that_travel_e": -2.04, "images": {"charge_switched_uC_per_cm2": [0.0, 9.1, 20.7, 34.9, 51.1, 68.4, 86.6, 103.1, 117.0, 128.2, 136.8], "energy_meV_per_formula_unit": [0.0, 10.5, 43.0, 88.1, 128.0, 144.1, 126.4, 84.8, 40.4, 9.4, -0.3], "largest_force_left_eV_per_A": 0.04}}, "top": {"r²SCAN+rVV10": {"a_b_c_A": [5.25, 4.957, 4.952], "volume_per_cation_site_A3": 32.22, "by_element": {"Ti": {"coordination": 5.5, "bond_A": 1.977, "bader_charge_e": 2.34}, "Hf": {"coordination": 6.2, "bond_A": 2.114, "bader_charge_e": 2.72}, "Zr": {"coordination": 6.2, "bond_A": 2.127, "bader_charge_e": 2.68}, "O": {"coordination": 3.1, "bond_A": 2.093, "bader_charge_e": -1.34}}, "mean_anion_shifts_from_fluorite_A": {"tetragonal_along_a": 0.366, "polar_along_c": 0.619, "antipolar_along_c": 0.619}}, "gap_eV": {"r²SCAN+rVV10": 3.54, "HSE06": 4.73}}}}, "easiest_uniform_route": {"r²SCAN+rVV10": "with the layers changing roles or by the tetragonal structure (within 2 meV)", "r²SCAN": "with the layers changing roles", "note": "r²SCAN+rVV10 counts the second band with the layers changing roles. The other methods have only the first bands."}, "lowest_free_path_found": {"search": "PET-MAD relaxed 14 paths, towards 3 reversed states. The one that was kept, by its r²SCAN+rVV10 top, began as the route across the cation planes, taken by single rows of oxygen. It has 3 high summits in PET-MAD, of which r²SCAN+rVV10 refined 2. No path began from the second, lower band with the layers changing roles, which might have led to a lower one.", "barrier_meV_per_formula_unit": {"r²SCAN+rVV10": 56.3, "PBEsol": 55.5, "LDA": 54.9}, "PET-MAD": {"deepest_well_on_the_way_under_both_polar_states_meV_per_formula_unit": 12}, "r²SCAN+rVV10": {"barrier_eV_per_cell": 1.8, "barrier_over_the_lowest_uniform_one": 0.85, "rows_of_oxygen_at_the_top": {"under a fifth of the way": 4, "on their way": 4, "over four fifths of the way": 0}}, "top": {"r²SCAN+rVV10": {"a_b_c_A": [5.22, 4.981, 5.031], "volume_per_cation_site_A3": 32.7, "by_element": {"Ti": {"coordination": 6.0, "bond_A": 2.024, "bader_charge_e": 2.35}, "Hf": {"coordination": 6.7, "bond_A": 2.127, "bader_charge_e": 2.73}, "Zr": {"coordination": 6.7, "bond_A": 2.141, "bader_charge_e": 2.69}, "O": {"coordination": 3.3, "bond_A": 2.118, "bader_charge_e": -1.35}}, "mean_anion_shifts_from_fluorite_A": {"tetragonal_along_a": 0.352, "polar_along_c": 0.455, "antipolar_along_c": 0.457}}, "gap_eV": {"r²SCAN+rVV10": 3.48, "HSE06": 4.76}}}, "changes": {"from": "Hf0.75Zr0.25O2, stress-free", "the barrier to uniform reversal by the tetragonal structure, in meV per formula unit": {"r²SCAN+rVV10": -6.2, "r²SCAN": -8.7, "PBEsol": -4.7, "LDA": -1.6, "HSE06": -9.9, "methods_agree_on_the_sign": "too close to tell"}, "the barrier to uniform reversal with the layers changing roles, in meV per formula unit": {"r²SCAN+rVV10": -22.7, "r²SCAN": -22.1, "PBEsol": -20.8, "LDA": -21.7, "HSE06": -22.5, "methods_agree_on_the_sign": "yes"}, "the barrier to uniform reversal across the cation planes, in meV per formula unit": {"r²SCAN+rVV10": -13.6, "r²SCAN": -14.2, "PBEsol": -15.4, "LDA": -15.2, "HSE06": -16.9, "methods_agree_on_the_sign": "yes"}, "the barrier on the lowest free path found, in meV per formula unit": {"r²SCAN+rVV10": -2.4, "r²SCAN": -2.0, "PBEsol": -2.6, "LDA": -2.8, "methods_agree_on_the_sign": "too close to tell"}, "the polarisation that reverses by the tetragonal structure, in μC/cm²": {"r²SCAN+rVV10": 0.2, "r²SCAN": -0.9, "PBEsol": 0.2, "LDA": 0.7, "methods_agree_on_the_sign": "no"}, "the polarisation that reverses across the cation planes, in μC/cm²": {"r²SCAN+rVV10": 0.6, "r²SCAN": 1.6, "PBEsol": 0.7, "LDA": 0.2, "methods_agree_on_the_sign": "too close to tell"}}, "r²SCAN+rVV10_structure_at_the_top_by_the_tetragonal_structure": {"cell_A": [[10.434, 0.0, 0.0], [0.0, 10.1, 0.0], [0.0, 0.0, 10.101]], "fractional_positions": {"Ti": "0.9972 0.0014 0.0241; 0.2459 0.5073 0.2801", "Hf": "0.9971 0.0070 0.5218; 0.0079 0.2393 0.7772; 0.9958 0.5016 0.5246; 0.0008 0.7526 0.2718; 0.2591 0.0055 0.7779; 0.2535 0.2590 0.0359; 0.2481 0.2538 0.5251; 0.2487 0.4995 0.7788; 0.2401 0.7471 0.5194; 0.4906 0.0040 0.0306; 0.5136 0.2475 0.2849; 0.5054 0.2499 0.7806; 0.4937 0.5087 0.0297; 0.4924 0.4999 0.5281; 0.5096 0.7433 0.2799; 0.5054 0.7425 0.7769; 0.7523 0.9939 0.2778; 0.7546 0.0012 0.7809; 0.7375 0.2429 0.0242; 0.7426 0.2404 0.5295; 0.7605 0.5023 0.7737; 0.7456 0.7455 0.0287; 0.7468 0.7460 0.5330", "Zr": "0.0004 0.2442 0.2643; 0.9941 0.4983 0.0226; 0.0071 0.7520 0.7746; 0.2558 0.0100 0.2757; 0.2471 0.7484 0.0230; 0.4908 0.9970 0.5306; 0.7598 0.4995 0.2761", "O": "0.1485 0.1244 0.1453; 0.1035 0.1281 0.3967; 0.1486 0.1187 0.6471; 0.0949 0.0987 0.8960; 0.0929 0.3651 0.1302; 0.1663 0.3799 0.3835; 0.0900 0.3618 0.6319; 0.1593 0.3526 0.8820; 0.1539 0.6237 0.1608; 0.0966 0.6289 0.4037; 0.1482 0.6171 0.6503; 0.1046 0.6149 0.9024; 0.0818 0.8667 0.1133; 0.1563 0.8666 0.3692; 0.0856 0.8575 0.6167; 0.1694 0.8494 0.8617; 0.3991 0.1463 0.1539; 0.3538 0.1270 0.4071; 0.3975 0.1333 0.6567; 0.3487 0.1310 0.9081; 0.3336 0.4123 0.1442; 0.4106 0.3743 0.3959; 0.3416 0.3887 0.6417; 0.4058 0.3812 0.8974; 0.4061 0.6585 0.1306; 0.3454 0.6227 0.3836; 0.3971 0.6418 0.6350; 0.3540 0.6294 0.8889; 0.3304 0.9060 0.1191; 0.4064 0.8796 0.3803; 0.3328 0.8930 0.6245; 0.4149 0.8892 0.8781; 0.6486 0.1193 0.1545; 0.6036 0.1140 0.4053; 0.6467 0.1169 0.6563; 0.5991 0.1208 0.9049; 0.5865 0.3644 0.1323; 0.6670 0.3563 0.3793; 0.5881 0.3593 0.6302; 0.6614 0.3638 0.8790; 0.6484 0.6184 0.1492; 0.6010 0.6102 0.3987; 0.6459 0.6166 0.6496; 0.6043 0.6172 0.8987; 0.5903 0.8715 0.1453; 0.6571 0.8608 0.3932; 0.5921 0.8638 0.6422; 0.6614 0.8667 0.8935; 0.9005 0.1170 0.1352; 0.8509 0.1365 0.3888; 0.8972 0.1346 0.6403; 0.8483 0.1451 0.8870; 0.8420 0.3754 0.1287; 0.9198 0.3953 0.3706; 0.8353 0.3923 0.6191; 0.9151 0.3953 0.8678; 0.8998 0.6237 0.1476; 0.8494 0.6383 0.3957; 0.8978 0.6312 0.6471; 0.8530 0.6394 0.8956; 0.8411 0.8708 0.1471; 0.9074 0.8905 0.3870; 0.8429 0.8838 0.6436; 0.9156 0.8972 0.8929"}}, "run_times": ["tighter r²SCAN+rVV10 relaxations of the phases in our DFT code, 15 runs (96 atoms): 57 to 132 s each on 8 vCPUs (AMD EPYC 9755).", "one route's r²SCAN+rVV10 relaxations and elastic bands in our DFT code, with starts and steps from PET-MAD, 4 runs (96 atoms): 708 to 1,224 s each on 8 vCPUs (AMD EPYC 9755).", "a search for paths with PET-MAD, and its r²SCAN+rVV10 saddles in our DFT code, 2 runs (96 atoms): 1,147 to 1,253 s each on 16 vCPUs (AMD EPYC 9755, Intel Xeon 6975P-C).", "r²SCAN+rVV10 single points in our DFT code, with a search for lower electronic states and Bader charges (96 atoms): 2,069 s on 8 vCPUs (AMD EPYC 9755).", "the phases, bands and saddle relaxed again in r²SCAN, in our DFT code, with steps from PET-MAD (96 atoms): 2,551 s on 8 vCPUs (AMD EPYC 9755).", "tighter r²SCAN relaxations of the phases in our DFT code (96 atoms): 309 s on 8 vCPUs (AMD EPYC 9755).", "r²SCAN single points in our DFT code, with a search for lower electronic states (96 atoms): 946 s on 8 vCPUs (AMD EPYC 9755).", "the phases, bands and saddle relaxed again in PBEsol, in our DFT code, with steps from PET-MAD (96 atoms): 1,603 s on 8 vCPUs (AMD EPYC 9755).", "tighter PBEsol relaxations of the phases in our DFT code (96 atoms): 252 s on 8 vCPUs (AMD EPYC 9755).", "PBEsol single points in our DFT code, with a search for lower electronic states (96 atoms): 212 s on 8 vCPUs (AMD EPYC 9755).", "the phases, bands and saddle relaxed again in LDA, in our DFT code, with steps from PET-MAD (96 atoms): 1,486 s on 8 vCPUs (AMD EPYC 9755).", "tighter LDA relaxations of the phases in our DFT code (96 atoms): 318 s on 8 vCPUs (AMD EPYC 9755).", "LDA single points in our DFT code, with a search for lower electronic states (96 atoms): 238 s on 8 vCPUs (AMD EPYC 9755).", "HSE06 single points in our DFT code, with a search for lower electronic states, 2 runs (96 atoms): 79 to 98 s each on one H100.", "r²SCAN+rVV10 single points in our DFT code, with a search for lower electronic states and Berry phases (96 atoms): 2,509 s on 8 vCPUs (AMD EPYC 9755).", "r²SCAN single points in our DFT code, with a search for lower electronic states and Berry phases (96 atoms): 2,952 s on 8 vCPUs (AMD EPYC 9755).", "PBEsol single points in our DFT code, with a search for lower electronic states and Berry phases (96 atoms): 766 s on 8 vCPUs (AMD EPYC 9755).", "LDA single points in our DFT code, with a search for lower electronic states and Berry phases (96 atoms): 619 s on 8 vCPUs (AMD EPYC 9755).", "r²SCAN+rVV10 single points in our DFT code, with a search for lower electronic states, 3 runs (96 atoms): 193 to 373 s each on 8 vCPUs (AMD EPYC 9755)."]}